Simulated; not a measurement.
{"formula": "Mg6AgZn5", "space_group": "Cmmm", "property": "Bader charges", "method": {"name": "r²SCAN, with Bader's analysis of the density", "program": "our DFT code", "known_error": "In our tests on over 100 crystals, our DFT code's and VASP's mean charges of an element differed by 0.01 e in the median, and by about 0.3 e at most, in perchlorates, where our DFT code's match a calculation with all the electrons."}, "notes": ["Sites are numbered by element in the order of the structure's list, and are given only where an element's atoms differ by 0.05 e or more.", "A Bader charge is not an oxidation state: in a salt it's usually smaller, and in an alloy it also counts how the atoms share the space.", "Our own script averages the atoms' charges, and gives any maximum of the density on a bond between two like atoms of a non-metal or metalloid to those atoms.", "Electrons between the atoms, as in an electride, count as an atom's unless the density has a maximum there."], "values": {"mean_charges_e": {"Mg": 1.55, "Ag": -1.77, "Zn": -1.5}, "charges_of_unlike_sites_e": {"Zn1": -1.47, "Zn2": -1.47, "Zn3": -1.55}, "mean_basin_volumes_Å3": {"Mg": 6.4, "Ag": 31.0, "Zn": 28.1}}, "structure": {"cell": {"a": 4.597, "b": 13.792, "c": 6.616}, "sites": [["Mg", "4k", 0, 0, 0.253], ["Mg", "8n", 0, 0.3327, 0.2497], ["Ag", "2b", 0.5, 0, 0], ["Zn", "2c", 0.5, 0, 0.5], ["Zn", "4i", 0, 0.1655, 0], ["Zn", "4j", 0, 0.1676, 0.5]], "relaxed_in": "r²SCAN", "starting_structure": "a calculated one from the Alexandria database"}, "ground_state": {"method": "r²SCAN", "program": "our DFT code", "energy_above_hull_meV_per_atom": 56, "magnetic_order": "none"}, "run_times": {"this_property": ["Our DFT code, r²SCAN single point with Bader charges (12 atoms, 432 k-points): 14 s on 16 vCPUs (AMD EPYC)."]}}